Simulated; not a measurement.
{"formula": "RuP3", "space_group": "P-1", "property": "point defect", "of": {"defect": "Ru vacancy", "site": ["Ru", "2i", 0.2726, 0.0699, 0.6278]}, "method": {"name": "HSE06 supercell at one k-point, with the atoms held where r²SCAN left them after a search in PBEsol, and corrected for its size", "program": "VASP 6.6.1, with our DFT code for the band gap and the permittivities, and pydefect 0.10.1 for the correction", "known_error": "This sort of defect wasn't checked systematically, but donors' levels deeper than 0.1 eV were 0.3 eV from measured ones on average, and anion vacancies' 0.5 eV."}, "notes": ["VASP then ran HSE06 on six of the defect's structures and on the perfect cell, with the atoms held. Those are the states that were stable in r²SCAN or might become so, and the hybrid hasn't tested any other charge. The valence-band top is the perfect cell's highest level, moved by r²SCAN's step from its k-point to the true top, and the gap of 1.9 eV is HSE06's by our DFT code.", "The remaining notes are on the crystal's structure and ground state.", "The gap in r²SCAN is typically 20 to 30% too narrow, by our tests."], "caution": "Some of these results are doubtful; see the notes after them.", "structure": {"cell": {"a": 5.895, "b": 5.953, "c": 8.118, "alpha": 68.66, "beta": 70.26, "gamma": 72.78}, "sites": [["Ru", "2i", 0.2232, 0.3664, 0.0437], ["Ru", "2i", 0.2726, 0.0699, 0.6278], ["P", "2i", 0.1604, 0.7815, 0.3424], ["P", "2i", 0.1774, 0.6619, 0.7658], ["P", "2i", 0.1825, 0.0519, 0.9409], ["P", "2i", 0.3068, 0.4713, 0.5521], ["P", "2i", 0.3297, 0.0814, 0.3195], ["P", "2i", 0.3476, 0.6832, 0.0855]], "relaxed_in": "r²SCAN", "starting_structure": "a calculated one from the Materials Project"}, "values": {"host_band_gap_eV": 1.93, "stable_charges": [1, -1, -2], "further_charges_may_be_stable": true, "transition_levels": [{"charges": "+1/-1", "above_valence_band_eV": 0.72, "below_conduction_band_eV": 1.2}, {"charges": "-1/-2", "above_valence_band_eV": 1.47, "below_conduction_band_eV": 0.46}]}, "ground_state": {"method": "r²SCAN", "program": "our DFT code", "energy_above_hull_meV_per_atom": 0, "magnetic_order": "none"}, "notes_on_the_results": {"notes": ["Charges from +2 to −4 were calculated, in a supercell of 64 atoms whose images lie 9.5 Å apart. There, at one mean-value k-point, away from Γ, VASP relaxed 23 defect structures with PBEsol, and then, with r²SCAN, the best at each charge that the defect held. A relaxation stops, often at its first step in the second functional, once it is predicted to gain under 4 meV more in the first or 8 meV in the second, and that gain is counted. One that runs out of steps may have up to 50 meV left. The size correction (after Kumagai and Oba) uses a static permittivity of 20 to 21 by axis. Of two sites it is on the one that is lowest at a charge of 0, by 0.16 eV in PBEsol. Its other charges were started only there, and on another site its levels may differ.", "A charge of +2 or −3 isn't counted, since its last carriers may belong to the host, and stay near the defect only in so small a cell. But it may be a real state of the defect.", "As the Fermi level rises through the gap, the defect's charge seems to go from +2 to +1, then −1, then −2, then −3. (+2/+1) isn't settled, and came out 0.14 eV above the valence-band top and 1.78 eV below the conduction-band bottom. (+1/−1) lies 0.72 eV above the valence-band top and 1.20 eV below the conduction-band bottom. It takes more than one electron at once (negative U), and there the charge 0 lies 0.12 eV higher. (−1/−2) lies 1.47 eV above the valence-band top and 0.46 eV below the conduction-band bottom. (−2/−3) isn't settled, and came out 1.89 eV above the valence-band top and 0.04 eV below the conduction-band bottom.", "Counting from the valence-band top, the study from r²SCAN's energies, in the same gap, has (+1/−1) at 0.84 eV; (−1/−2) at 1.53 eV. Not all of that study's levels are settled.", "At a charge of −1, with one unpaired electron and 60% of the atoms' spin on one P and one Ru, its 6 nearest P (at first 2.29 to 2.42 Å away) move by under 0.05 Å on average. At a charge of +1, with one unpaired electron and 49% of the atoms' spin on one P and one Ru, its 6 nearest P (at first 2.29 to 2.42 Å away) move by up to 0.2 Å outwards and 0.1 Å inwards. At a charge of −2, its 6 nearest P (at first 2.29 to 2.42 Å away) move about 0.05 Å inwards. At a charge of +2, its 6 nearest P (at first 2.29 to 2.42 Å away) move by up to 0.4 Å outwards and 0.1 Å inwards. At a charge of −3, with one unpaired electron and 60% of the atoms' spin on two P and one Ru, its 6 nearest P (at first 2.29 to 2.42 Å away) move about 0.05 Å inwards.", "This method has missed carriers that trap themselves on low-spin Co in its oxides, so it may miss one on Ru here, and a level near a band edge may in truth be deeper. That near the valence-band top, and at so high a charge, (+2/+1) may not lie in the gap at all, given the error of the correction for the cell's size. That near the conduction-band bottom, and at so high a charge, (−2/−3) may not lie in the gap at all, given the error of the correction for the cell's size.", "The study in r²SCAN has these doubts, which the hybrid hasn't tested. Two or more of the vacancy's holes can bond the anions around it in many ways, and the search began from few of those. In our tests on cations' vacancies a wider one lowered some states by over 1 eV, and changed the stable charges of 25 of 38, mostly by adding a positive one low in the gap. So at the charges that hold that many holes the energy may be too high, and a stable charge or a level may be missing or wrong."]}, "run_times": {"this_property": ["Our DFT code, r²SCAN single point (16 atoms, 48 k-points): 12 s on 4 vCPUs (AMD EPYC).", "Our DFT code, HSE06 single point with band energies (16 atoms, 75 k-points, bands at 5 k-points): 6.0 min on 16 vCPUs (AMD EPYC).", "Our DFT code, r²SCAN single point with band energies (16 atoms, 75 k-points, bands at 4 k-points): 7 s on 16 vCPUs (AMD EPYC).", "Our DFT code, r²SCAN DFPT Γ-point phonons, permittivity and Born charges with their ground state (16 atoms, 112 k-points, further k-points of its own for the field's response): 2.4 min on 16 vCPUs (AMD EPYC).", "pydefect, finite-size charge corrections, 29 runs: 2 to 4 s each on 4 vCPUs, summing to 74 s.", "Its runs, timed or not, include those on the perfect crystal, and the semilocal search for the defect's structures."]}}